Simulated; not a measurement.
{"formula": "C30H22Fe2N4O4", "space_group": "P-1", "property": "effective masses", "method": {"name": "r²SCAN+rVV10 without spin–orbit coupling or phonons, as the bare bands' conductivity masses, averaged over each edge's carriers at 300 K", "program": "The DFT code and BoltzTraP2 26.3.1"}, "notes": ["A carrier's mass is the harmonic mean over directions.", "The distance to the next band is the least at one k-point, among the states within 0.1 eV of the edge.", "A density-of-states mass gives the effective density of states at 300 K, and can lie under the conductivity mass where a band isn't parabolic.", "Values are capped at 50 mₑ. A heavier mass is only rough, and the interpolation's noise can make it far too light.", "Coordinates of k are in the reciprocal axes of the conventional cell.", "The remaining notes are on the crystal's structure and ground state.", "In a crystal of molecules, the gap in r²SCAN+rVV10 was typically 35 to 45% narrower than by G₀W₀ in our tests."], "caution": "Some of these results are doubtful; see the notes after them.", "values": {"electron_mass_mₑ": 10, "electron_masses_by_direction_mₑ": {"at 2° from [10−1]": 4.0, "at 11° from b": 34, "at 28° from [111]": "over 50"}, "electron_density_of_states_mass_mₑ": 15, "effective_density_of_conduction_states_at_300_K_per_cm3": 1.4e+21, "conduction_bottom_at": "near k = (0.27, 0.27, 0.17)", "distance_to_the_next_conduction_band_eV": 0.0, "hole_mass_mₑ": "over 50", "hole_masses_by_direction_mₑ": {"at 6° from [10−1]": "over 50", "at 9° from b": "over 50", "at 10° from [111]": "over 50"}, "hole_density_of_states_mass_mₑ": 28, "effective_density_of_valence_states_at_300_K_per_cm3": 3.7e+21, "valence_top_at": "zone-boundary point k = (0.5, −0.5, 0.5)", "distance_to_the_next_valence_band_eV": 0.01}, "structure": {"cell": {"a": 7.731, "b": 9.117, "c": 10.146, "alpha": 112.35, "beta": 91.75, "gamma": 112.69}, "sites": [["N", "2i", 0.0163, 0.4637, 0.2244], ["N", "2i", 0.2104, 0.4905, 0.5205], ["H", "2i", 0.0473, 0.0834, 0.8411], ["H", "2i", 0.0642, 0.1251, 0.4397], ["H", "2i", 0.1681, 0.8288, 0.3039], ["H", "2i", 0.2256, 0.0761, 0.0399], ["H", "2i", 0.2921, 0.039, 0.5757], ["H", "2i", 0.3272, 0.6534, 0.9831], ["H", "2i", 0.3159, 0.005, 0.7991], ["H", "2i", 0.3558, 0.3812, 0.0169], ["H", "2i", 0.4092, 0.0717, 0.2411], ["H", "2i", 0.4059, 0.6624, 0.2452], ["H", "2i", 0.4441, 0.3902, 0.2712], ["Fe", "2i", 0.231, 0.337, 0.7367], ["C", "2i", 0.0313, 0.3314, 0.2024], ["C", "2i", 0.0374, 0.7407, 0.2225], ["C", "2i", 0.0539, 0.4457, 0.8261], ["C", "2i", 0.0773, 0.2145, 0.8538], ["C", "2i", 0.1987, 0.2136, 0.5167], ["C", "2i", 0.227, 0.5162, 0.9299], ["C", "2i", 0.2402, 0.3723, 0.9471], ["C", "2i", 0.2362, 0.6352, 0.537], ["C", "2i", 0.2867, 0.4002, 0.567], ["C", "2i", 0.3189, 0.1695, 0.589], ["C", "2i", 0.346, 0.0433, 0.0225], ["C", "2i", 0.3968, 0.003, 0.887], ["C", "2i", 0.4493, 0.0405, 0.1356], ["C", "2i", 0.4599, 0.4719, 0.6715], ["C", "2i", 0.4791, 0.328, 0.6841], ["O", "2i", 0.0607, 0.212, 0.1969], ["O", "2i", 0.2432, 0.7676, 0.5406]], "relaxed_in": "r²SCAN+rVV10", "starting_structure": "a measured one from the Crystallography Open Database"}, "ground_state": {"method": "r²SCAN+rVV10", "program": "dft", "energy_above_hull_meV_per_atom": 278, "magnetic_order": "none"}, "notes_on_the_results": {"notes": ["Electrons, whose edge lies at a point near k = (0.27, 0.27, 0.17): 4.04 mₑ at 2° from [10−1], 34.4 at 11° from b and 98 at 28° from [111], with a harmonic mean of 10.5. Their density-of-states mass, with all bands and valleys, is 14.5 mₑ. At the edge's own wavevector, the next band lies 0.07 eV higher. Among the states within 0.1 eV of the edge, that vertical distance falls to zero.", "The valence band comes within 0.02 eV of its top at a point near k = (0.27, 0.27, 0.17) too.", "Holes, whose edge lies at the zone-boundary point k = (0.5, −0.5, 0.5): 110 mₑ at 6° from [10−1], 630 at 9° from b and 720 at 10° from [111], with a harmonic mean of 250. Their band comes within 0.02 eV of that edge at a point near k = (0.27, 0.27, 0.17), where the gap counts as direct. Their density-of-states mass, with all bands and valleys, is 27.9 mₑ. At the edge's own wavevector, the next band lies 0.03 eV lower. Among the states within 0.1 eV of the edge, that vertical distance falls to about 0.01 eV.", "HSE06 puts the conduction bottom at zone-boundary point k = (0, 0.5, −0.5), so the electrons' masses may differ from these.", "HSE06 puts the valence top at zone-boundary point k = (0.5, 0, −0.5), so the holes' masses may differ from these."], "on_the_method": {"known_error": "We have no test on crystals of molecules or on bands as narrow as its electrons' and holes', whose masses depend strongly on the functional, and whose real carriers often hop as small polarons."}}, "run_times": {"this_property": ["r²SCAN+rVV10 single point with band energies, 6 runs (62 atoms, 3×3×3 k-mesh): from 16 s (bands at 2 k-points) to 2.8 min (bands at 320 k-points) on 16 vCPUs (Intel Xeon), summing to 8.8 min.", "BoltzTraP2, band interpolation and Boltzmann transport (62 atoms, 12 bands, 594 irreducible k-points): 7 s on 4 vCPUs (AMD EPYC).", "Together these used 2.4 vCPU-hours."]}}